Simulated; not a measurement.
{"formula": "C18H34N4O6", "space_group": "P-1", "property": "electric field gradients and quadrupole couplings", "method": {"name": "r²SCAN+rVV10", "program": "dft", "known_error": "In our tests on 74 crystals, 83 quadrupole couplings of various elements lay typically 10% from the measured ones, and within 25% four times in five, though small ones can be far off."}, "notes": ["The gradients are for atoms at rest. Vzz is the tensor's principal value of largest size. A coupling is the size of eQVzz/h, for the isotope's tabulated quadrupole moment Q (Stone, IAEA, INDC(NDS)-0833, 2021). A site's number counts its element's sites in the structure's order.", "Our tests had no ²H, and no ¹⁴N in a molecule. Where water or a CH₃, NH₃ or NH₄ group turns, a measured coupling is an average, and can be far smaller.", "The remaining notes are on the crystal's structure and ground state.", "In a crystal of molecules, the gap in r²SCAN+rVV10 was typically 35 to 45% narrower than by G₀W₀ in our tests."], "caution": "Some of these results are doubtful; see the notes after them.", "structure": {"cell": {"a": 4.982, "b": 9.456, "c": 10.644, "alpha": 80.73, "beta": 84.76, "gamma": 85.54}, "sites": [["C", "2i", 0.0097, 0.2745, 0.1496], ["C", "2i", 0.0931, 0.7539, 0.7104], ["C", "2i", 0.0922, 0.4762, 0.3236], ["C", "2i", 0.1543, 0.613, 0.6578], ["C", "2i", 0.1974, 0.5023, 0.1829], ["C", "2i", 0.2585, 0.3615, 0.1298], ["C", "2i", 0.392, 0.1305, 0.8038], ["C", "2i", 0.4539, 0.0534, 0.5454], ["C", "2i", 0.4103, 0.8061, 0.3063], ["H", "2i", 0.0615, 0.1804, 0.3437], ["H", "2i", 0.0961, 0.9251, 0.8823], ["H", "2i", 0.0388, 0.5786, 0.3575], ["H", "2i", 0.0428, 0.5685, 0.1295], ["H", "2i", 0.1223, 0.1579, -0.0005], ["H", "2i", 0.1494, 0.6672, 0.9065], ["H", "2i", 0.2252, 0.6352, 0.5567], ["H", "2i", 0.1511, 0.9314, 0.4243], ["H", "2i", 0.2406, 0.0808, 0.1385], ["H", "2i", 0.2717, 0.8164, 0.6995], ["H", "2i", 0.2503, 0.4197, 0.3817], ["H", "2i", 0.3181, 0.5504, 0.7075], ["H", "2i", 0.2221, 0.7882, 0.2675], ["H", "2i", 0.3274, 0.3811, 0.0282], ["H", "2i", 0.3779, 0.5639, 0.1691], ["H", "2i", 0.42, 0.2968, 0.1798], ["H", "2i", 0.4997, 0.2973, 0.6502], ["O", "2i", 0.2135, 0.0927, 0.5652], ["O", "2i", 0.2226, 0.2171, 0.8497], ["O", "2i", 0.4171, 0.9969, 0.842], ["N", "2i", 0.0721, 0.1362, 0.0992], ["N", "2i", 0.3471, 0.9012, 0.3996]], "relaxed_in": "r²SCAN+rVV10", "starting_structure": "a measured one from the Crystallography Open Database"}, "values": {"sites": {"C1": {"Vzz_1e21_V_per_m2": 3.41, "asymmetry": 0.03}, "C2": {"Vzz_1e21_V_per_m2": 0.56, "asymmetry": 0.7}, "C3": {"Vzz_1e21_V_per_m2": -0.46, "asymmetry": 0.3}, "C4": {"Vzz_1e21_V_per_m2": 0.47, "asymmetry": 0.93}, "C5": {"Vzz_1e21_V_per_m2": -0.64, "asymmetry": 0.96}, "C6": {"Vzz_1e21_V_per_m2": 0.55, "asymmetry": 0.58}, "C7": {"Vzz_1e21_V_per_m2": 3.88, "asymmetry": 0.21}, "C8": {"Vzz_1e21_V_per_m2": 3.15, "asymmetry": 0.26}, "C9": {"Vzz_1e21_V_per_m2": 2.92, "asymmetry": 0.32}, "H1": {"Vzz_1e21_V_per_m2": 2.67, "asymmetry": 0.02, "isotope": "2H", "quadrupole_coupling_size_MHz": 0.184, "highest_NQR_line_MHz": 0.139}, "H2": {"Vzz_1e21_V_per_m2": 2.4, "asymmetry": 0.05, "isotope": "2H", "quadrupole_coupling_size_MHz": 0.166, "highest_NQR_line_MHz": 0.126}, "H3": {"Vzz_1e21_V_per_m2": 2.76, "asymmetry": 0.03, "isotope": "2H", "quadrupole_coupling_size_MHz": 0.191, "highest_NQR_line_MHz": 0.144}, "H4": {"Vzz_1e21_V_per_m2": 2.7, "asymmetry": 0.0, "isotope": "2H", "quadrupole_coupling_size_MHz": 0.186, "highest_NQR_line_MHz": 0.14}, "H5": {"Vzz_1e21_V_per_m2": 1.92, "asymmetry": 0.04, "isotope": "2H", "quadrupole_coupling_size_MHz": 0.133, "highest_NQR_line_MHz": 0.101}, "H6": {"Vzz_1e21_V_per_m2": 2.62, "asymmetry": 0.06, "isotope": "2H", "quadrupole_coupling_size_MHz": 0.181, "highest_NQR_line_MHz": 0.139}, "H7": {"Vzz_1e21_V_per_m2": 2.78, "asymmetry": 0.02, "isotope": "2H", "quadrupole_coupling_size_MHz": 0.192, "highest_NQR_line_MHz": 0.145}, "H8": {"Vzz_1e21_V_per_m2": 3.11, "asymmetry": 0.16, "isotope": "2H", "quadrupole_coupling_size_MHz": 0.215, "highest_NQR_line_MHz": 0.17}, "H9": {"Vzz_1e21_V_per_m2": 2.54, "asymmetry": 0.06, "isotope": "2H", "quadrupole_coupling_size_MHz": 0.175, "highest_NQR_line_MHz": 0.134}, "H10": {"Vzz_1e21_V_per_m2": 2.73, "asymmetry": 0.02, "isotope": "2H", "quadrupole_coupling_size_MHz": 0.189, "highest_NQR_line_MHz": 0.143}, "H11": {"Vzz_1e21_V_per_m2": 2.7, "asymmetry": 0.01, "isotope": "2H", "quadrupole_coupling_size_MHz": 0.187, "highest_NQR_line_MHz": 0.141}, "H12": {"Vzz_1e21_V_per_m2": 2.73, "asymmetry": 0.02, "isotope": "2H", "quadrupole_coupling_size_MHz": 0.189, "highest_NQR_line_MHz": 0.142}, "H13": {"Vzz_1e21_V_per_m2": 2.62, "asymmetry": 0.06, "isotope": "2H", "quadrupole_coupling_size_MHz": 0.181, "highest_NQR_line_MHz": 0.138}, "H14": {"Vzz_1e21_V_per_m2": 2.7, "asymmetry": 0.02, "isotope": "2H", "quadrupole_coupling_size_MHz": 0.187, "highest_NQR_line_MHz": 0.141}, "H15": {"Vzz_1e21_V_per_m2": 2.71, "asymmetry": 0.03, "isotope": "2H", "quadrupole_coupling_size_MHz": 0.188, "highest_NQR_line_MHz": 0.142}, "H16": {"Vzz_1e21_V_per_m2": 2.7, "asymmetry": 0.03, "isotope": "2H", "quadrupole_coupling_size_MHz": 0.187, "highest_NQR_line_MHz": 0.141}, "H17": {"Vzz_1e21_V_per_m2": 2.71, "asymmetry": 0.07, "isotope": "2H", "quadrupole_coupling_size_MHz": 0.187, "highest_NQR_line_MHz": 0.144}, "O1": {"Vzz_1e21_V_per_m2": -14.1, "asymmetry": 0.37, "isotope": "17O", "quadrupole_coupling_size_MHz": 8.74, "highest_NQR_line_MHz": 2.56}, "O2": {"Vzz_1e21_V_per_m2": -12.6, "asymmetry": 0.47, "isotope": "17O", "quadrupole_coupling_size_MHz": 7.78, "highest_NQR_line_MHz": 2.25}, "O3": {"Vzz_1e21_V_per_m2": -12.0, "asymmetry": 0.62, "isotope": "17O", "quadrupole_coupling_size_MHz": 7.41, "highest_NQR_line_MHz": 2.09}, "N1": {"Vzz_1e21_V_per_m2": 2.56, "asymmetry": 0.51, "Vzz_axis": "towards a neighbouring C", "isotope": "14N", "quadrupole_coupling_size_MHz": 1.26, "highest_NQR_line_MHz": 1.11}, "N2": {"Vzz_1e21_V_per_m2": -6.21, "asymmetry": 0.5, "Vzz_axis": "at 90° to the line to its nearest atom, an H", "isotope": "14N", "quadrupole_coupling_size_MHz": 3.07, "highest_NQR_line_MHz": 2.68}}}, "ground_state": {"method": "r²SCAN+rVV10", "program": "dft", "energy_above_hull_meV_per_atom": 85, "magnetic_order": "none"}, "notes_on_the_results": {"notes": ["By Löwdin's projections, N1's p orbital along the axis of Vzz holds 1.27 electrons, and the two across it 1.42 each on average; N2's p orbital along the axis of Vzz holds 1.56 electrons, and the two across it 1.24 each on average. These counts move charge from anions to cations, so they compare only between sites with like neighbours, and to about 0.03 electron. In our tests such counts followed large changes of a gradient, but not always those of about 10%.", "Where the asymmetry is near 1, Vzz's sign and axis say little.", "The remaining notes are on the crystal's structure and ground state.", "Its volume ends 7% smaller than in the measured structure from which it began. The calculation leaves out thermal and zero-point expansion."]}, "run_times": {"this_property": ["r²SCAN+rVV10 single point with electric field gradients (62 atoms, 84 k-points): 19 s on 16 vCPUs (AMD EPYC).", "r²SCAN+rVV10 single point (62 atoms, 84 k-points): 30 s on 16 vCPUs (AMD EPYC).", "Together these used 13 vCPU-minutes."]}}